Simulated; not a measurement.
{"formula": "InAlP2", "space_group": "I-42d", "property": "relaxed structure and ground state", "method": {"name": "PBE+D3", "program": "dft", "in_general": "The crystal is relaxed with density functional theory in a plane-wave PAW code, using PBE+D3, with spin. That is PBE, a GGA functional, with the D3(BJ) correction for dispersion forces. DFT starts from a learned potential's guess (PET-MAD or PET-OMat) where that lies near the starting structure, and from the starting structure too where the guess goes far. A few collinear magnetic orders are tried wherever a moment survives, and the relaxation keeps the starting symmetry unless such an order lowers it. All this is at 0 K, for perfectly ordered crystals, without zero-point energy, spin–orbit coupling or a Hubbard U.", "caveats": ["The real crystal is zinc blende with In and Al at random. This is an ordered model of it, of the chalcopyrite type."]}, "structure": {"cell": {"a": 5.669, "c": 11.287}, "sites": [["In", "4a", 0, 0, 0], ["Al", "4b", 0, 0, 0.5], ["P", "8d", 0.2782, 0.25, 0.125]], "relaxed_in": "PBE+D3", "starting_structure": "a calculated one from the Alexandria database", "before_relaxation": {"space_group": "I-42d", "cell": {"a": 5.725, "c": 11.394}, "sites": [["In", "4a", 0, 0, 0], ["Al", "4b", 0, 0, 0.5], ["P", "8d", 0.2781, 0.25, 0.125]]}}, "values": {"volume_Å3_per_atom": 22.67, "density_g_per_cm3": 3.73, "formation_energy_eV_per_atom": -0.392, "band_gap_eV": 1.7, "least_direct_gap_eV": 1.7, "magnetic_order": "none"}, "notes_on_the_results": {"notes": ["Relaxed InAlP₂: space group I-42d, 8 atoms in the primitive cell, 22.67 Å³ per atom, 3.73 g/cm³", "Neighbours: In has 4 P at 2.55 Å [InP₄ tetrahedron]. Al has 4 P at 2.36 Å [AlP₄ tetrahedron]. P has 2 Al at 2.36 Å and 2 In at 2.55 Å. The shortest In–In distance is 4.00 Å, In–Al 4.00 Å and Al–Al 4.00 Å.", "Formation energy: −0.392 eV per atom, from fcc In (space group Fm-3m, not its usual form), fcc Al (space group Fm-3m) and black P (space group Cmce; measured enthalpies usually start from red P or else from white P, which lies higher).", "Magnetism: no moments survive from a start with parallel spins.", "Band gap (PBE+D3): 1.70 eV, direct, at Γ."]}, "run_times": {"this_calculation": ["The learned potential PET-MAD, first guess at the structure, which DFT may not use (8 atoms): 18 s on 4 vCPUs (Intel Xeon).", "PBE+D3 single point, 2 runs (8 atoms): 4 s (75 k-points, spin-polarised) and 5 s (200 k-points) on 4 vCPUs (AMD EPYC).", "PBE+D3 relaxation (8 atoms, 75 k-points, 5 steps): 5 s on 4 vCPUs (AMD EPYC).", "PBE+D3 single point with band energies, 2 runs (8 atoms, 75 k-points): 4 s (bands at 11 k-points) and 5 s (bands at 38 k-points) on 4 vCPUs (AMD EPYC).", "s-dftd3, D3 dispersion energies at several volumes (8 atoms): 1 s on 4 vCPUs (Intel Xeon).", "Together these used 2.8 vCPU-minutes."]}}